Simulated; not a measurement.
{"formula": "Ba6IrPdAu2", "space_group": "R3", "property": "relaxed structure and formation energy", "method": {"name": "r²SCAN", "program": "our DFT code", "known_error": "On alloys and other crystals with few anions or none in our tests, it missed measured formation enthalpies by 0.05 eV per atom and volumes by 1.5% on average. Its competing phases and elements may have used any of our builds. Put on one zero, their energies agreed within 0.13 meV per atom in nine of ten, but about one magnetic run in fifty ended in another state."}, "notes": ["A learned potential took the relaxation's first steps, and DFT finished it. No distortion of lower symmetry was looked for, except any that an order of spins or orbitals brings, so the crystal may be unstable against one.", "The values with spin–orbit coupling rest on a further run, with no atom moved. All the others leave it out. In our tests on six compounds, our DFT code and VASP differed by 0.01 eV per atom on average in the coupling's effect on the formation energy.", "The hull is built from a list of measured and predicted phases of these elements, in the same method. Most of those were relaxed by a learned potential and then loosely by DFT, which in a few left the potential's cell as it was.", "In our tests the cohesive energies of 22 transition metals missed by 0.4 eV per atom on average, and a compound carries its elements' errors in proportion.", "The states at the Fermi level are averaged over about 0.1 eV.", "A label such as Ba1 counts that element's sites, in the structure's order.", "The formation energy is relative to bcc Ba, fcc Ir, fcc Pd (ferromagnetic in r²SCAN, unlike the real metal; the moments lower that metal by about 10 meV per Pd atom) and fcc Au.", "Our list of phases has no other structure of this formula, so none was compared."], "values": {"formation_energy_eV_per_atom": -0.481, "energy_above_hull_meV_per_atom": 49, "cohesive_energy_eV_per_atom": 3.51, "band_gap_eV": 0.0, "states_at_fermi_level_per_eV_per_atom": 0.69, "unenhanced_sommerfeld_coefficient_mJ_per_K2_per_mol_of_atoms": 1.63, "density_g_per_cm3": 6.13, "volume_Å3_per_atom": 41.06, "magnetic_order": "none", "formation_energy_with_spin_orbit_eV_per_atom": -0.459, "band_gap_with_spin_orbit_eV": 0.0, "states_at_fermi_level_with_spin_orbit_per_eV_per_atom": 0.67, "dimensions_of_bonding": 3, "is_polar": true, "nearest_neighbours_Å": {"Ba–Ir": 3.04, "Ba–Pd": 3.24, "Ba–Au": 3.29}, "neighbours": {"Ba1": "1 Ir at 3.04 Å, 1 Pd at 3.26 Å and 2 Au at 3.29 and 3.30 Å", "Ba2": "1 Ir at 3.10 Å, 1 Pd at 3.24 Å and 2 Au at 3.29 and 3.32 Å", "Ir": "6 Ba (3 at 3.04 and 3 at 3.10 Å) [octahedron]", "Pd": "6 Ba (3 at 3.24 and 3 at 3.26 Å) [octahedron]", "Au1": "6 Ba (3 at 3.30 and 3 at 3.32 Å) [octahedron, angles 80 to 98°]", "Au2": "6 Ba at 3.29 Å [octahedron, angles 83 to 99°]"}, "lowest_mixture_of_other_formulas": [{"formula": "BaAu", "space_group": "Pnma", "share_of_atoms": 0.4, "formation_energy_eV_per_atom": -0.789, "structure_is_from": "the Materials Project"}, {"formula": "Ba2Pd", "space_group": "R3m", "share_of_atoms": 0.3, "formation_energy_eV_per_atom": -0.452, "structure_is_from": "OQMD"}, {"formula": "Ba8Ir7", "space_group": "P-6m2", "share_of_atoms": 0.15, "formation_energy_eV_per_atom": -0.312, "structure_is_from": "our own calculations"}, {"formula": "Ba4Ir", "space_group": "Cmmm", "share_of_atoms": 0.15, "formation_energy_eV_per_atom": -0.211, "structure_is_from": "OQMD"}], "energy_above_that_mixture_meV_per_atom": 49}, "structure": {"cell": {"a": 7.98, "c": 22.334}, "sites": [["Ba", "9b", 0.0059, 0.3649, 0], ["Ba", "9b", 0.0362, 0.6868, 0.8383], ["Ir", "3a", 0, 0, 0.2566], ["Pd", "3a", 0, 0, 0.7555], ["Au", "3a", 0, 0, 0.0718], ["Au", "3a", 0, 0, 0.5759]], "relaxed_in": "r²SCAN", "before_relaxation": {"source": "a calculated one from the Alexandria database", "space_group": "R3", "cell": {"a": 8.075, "c": 22.486}, "sites": [["Ba", "9b", 0.005, 0.3626, 0], ["Ba", "9b", 0.0343, 0.6862, 0.8378], ["Ir", "3a", 0, 0, 0.2556], ["Pd", "3a", 0, 0, 0.755], ["Au", "3a", 0, 0, 0.0723], ["Au", "3a", 0, 0, 0.5758]]}}, "notes_on_the_results": {"notes": ["No lower state came from starting with parallel spins. The first, coarse run had moments, which died in the relaxation."]}, "run_times": {"relaxation_and_ground_state": ["The learned potential PET-MAD, first guess at the structure, which DFT may not use (10 atoms): 16 s on 4 vCPUs (AMD EPYC).", "Our DFT code, r²SCAN single point, 2 runs (10 atoms): 14 s (98 k-points, light settings) and 28 s (25 k-points, spin-polarised) on 4 vCPUs (AMD EPYC).", "Our DFT code, r²SCAN single point, 2 runs (10 atoms, 98 k-points, spin-polarised, light settings): 13 s each on 16 vCPUs (AMD EPYC).", "Our DFT code, r²SCAN relaxation, 2 runs (10 atoms): 13 s (245 k-points, 3 steps) and 57 s (100 k-points, spin-polarised, 6 steps) on 16 vCPUs (AMD EPYC).", "Our DFT code, r²SCAN single point with band energies (10 atoms, 5×5×5 k-mesh, bands at 112 k-points): 24 s on 16 vCPUs (AMD EPYC).", "Our DFT code, r²SCAN single point with density of states (10 atoms, 4×4×4 k-mesh, 8×8×8 k-mesh for the density of states): 19 s on 16 vCPUs (AMD EPYC).", "Our DFT code, r²SCAN+SOC single point with density of states (10 atoms, 4×4×4 k-mesh, 8×8×8 k-mesh for the density of states): 58 s on 16 vCPUs (AMD EPYC).", "Together these used 56 vCPU-minutes."]}}